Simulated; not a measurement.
{"fragment": "Cl", "formula": "Cl", "covered_by": "Cl*, 6 in the cell, or 5.6 a nm²", "face": "Rh(211)", "about": "Part of a network of reactions for the thermal atomic layer deposition of Rh on itself. The slab was cut from the crystal at rev-vdW-DF2's lattice (a = 3.811 Å), and is 8.4 Å thick, with its lowest 50% of atoms held. It has (111) terraces three atoms wide, between (100) steps. In rev-vdW-DF2's tests of this slab with Cl, CO and an adatom, a finer k-mesh than the energies' moved an energy of adsorption by up to 0.02 eV (1.3%), a wider cell (where the site was the same) by 0.006 eV (0.4%), and more held layers by 0.03 eV (1.7%), where the percentages are of those energies' mean size. The clean slab has no moment in rev-vdW-DF2, but r²SCAN+rVV10 has a magnetic state that is 2 meV an atom lower, which isn't used.", "method": "Plane-wave PAW DFT in our DFT code. rev-vdW-DF2 made the structures and vibrations, from starts that learned potentials proposed, and r²SCAN+rVV10, optB88-vdW and RPBE are single points on those structures. optB88-vdW is close kin to rev-vdW-DF2, so their agreement shows little. RPBE has no dispersion, so it binds large fragments too weakly, to the slab and to each other. A star marks what is adsorbed. Energies are electronic, with no zero-point energy unless they say so. PET-MAD ran with D3 dispersion. The slab is Rh72, with its lowest 36 atoms held, in a cell of 1.07 nm² by 22.5 Å, with a dipole correction. Its k-mesh is 2×2 shifted for structures and 3×3 for energies, which are extrapolated from a Gaussian smearing of 0.2 eV. Each energy had a search for lower electronic states. rev-vdW-DF2's also tested for a magnet, and the other methods have spin only where it found one. In a bond or a structure the slab's atoms are marked (s) and the layer's (l), and z is from the slab's highest atom under the layer alone. Atoms count as bonded within 1.22 times the sum of their covalent radii plus 0.1 Å, and hollows of different stacking aren't told apart. Wavenumbers are with the slab held still, so by the reduced mass the stretch of a bond to one of its atoms is too low, by up to about half where that atom is much the lighter. The layer is held still too, so the stretch of a heavy atom's bond to one of its light atoms can be several times too low. The layer's copies are spectators, and whatever the equation names is added to them. Every structure has that same count, which stay whole on the slab but are arranged anew, and its energy is taken against the layer alone, as its own search arranged it, which needn't be the lowest way. What is added can squeeze the spectators into the rest of a small cell, which can cost more than on a wide face at this coverage. Only a metal atom that is added, bare or in a complex, may bond to spectators, and not if one of its ligands is their like. Any other bond to one counts as another species, and so as another step. Whether such a layer would form, or last at a process's temperature, isn't tested here.", "the_layer_alone_in_rev-vdW-DF2": {"copies_by_their_bonds": {"Cl to 3 Rh": 3, "Cl to 2 Rh": 3}}, "known_errors": ["Against 9 binding energies of H, O and small molecules on Ru, Rh and Ir, derived from measurements, the mean absolute error was 0.33 eV (29% of the mean size) in rev-vdW-DF2, 0.49 (43%) in r²SCAN+rVV10, 0.33 (29%) in optB88-vdW and 0.29 (25%) in RPBE. In rev-vdW-DF2, all of them were too strong. RPBE's error is mostly that of NH₃ and two alkanes, which it binds too weakly or not at all. In rev-vdW-DF2, 7 differences between them of over 0.2 eV (0.61 on average) were 25% off, and 100% had the right sign. So rev-vdW-DF2 missed our pass mark (0.2 eV and 25%, with differences under 50% off and 85% right in sign). Trends between faces are barely tested. No measured case had a halogen, a precursor or a large ligand, or was on Mo or a compound.", "That check is of clean faces. Among spectators only two values were checked, water's binding among O on Ru and CO's barrier to burning among O on Rh (with 0.44 of a layer, against the measured 0.5), and the mean absolute error was 0.18 eV (20% of the mean size) in rev-vdW-DF2, 0.33 (37%) in r²SCAN+rVV10, 0.18 (21%) in optB88-vdW and 0.27 (30%) in RPBE. These are too few for a pass.", "A lower arrangement may exist. A fragment that is no step's reactant has seldom had such a start.", "Of 161 random states and tops on covered faces, a search twice as long from another seed found one lower by over 0.1 eV for 29 (18%), by 1.12 eV at most, and only a higher one for 25. It found one for 1 of the 2 that had none.", "In 14 random cases with no spin in the narrower cells, VASP's r²SCAN+rVV10 gave the saddles' heights over their two ends within 0.008 eV of this program's on average (1.0% of their mean size), and 0.04 eV at worst."], "search": "The learned potential PET-MAD relaxed 68 starts, and then 32 changes to the lowest. Some were set aside, as it bonded to a spectator (3 starts). Another learned potential relaxed the lowest again. DFT relaxed 5 of the proposed structures.", "reaction": "Cl(g) → Cl*", "its_energy_eV": {"covered": {"rev-vdW-DF2": -2.93, "r²SCAN+rVV10": -3.12, "optB88-vdW": -2.85, "RPBE": -2.14, "range": "0.98 eV, 36% of their mean size (0.27 eV without RPBE)", "signs": "agree"}, "clean": {"rev-vdW-DF2": -3.88, "r²SCAN+rVV10": -4.05, "optB88-vdW": -3.84, "RPBE": -3.4}}, "rise_from_the_clean_face_eV": {"rev-vdW-DF2": 0.95, "r²SCAN+rVV10": 0.93, "optB88-vdW": 0.99, "RPBE": 1.26, "range": "0.33 eV, 32% of their mean size (0.06 eV without RPBE)", "signs": "agree"}, "in_rev-vdW-DF2": {"bonded": "Cl to 2 Rh", "bonded_on_the_clean_face": "Cl to 2 Rh", "bonds_to_the_slab_Å": {"Cl1–Rh(s)": [2.38, 2.43]}, "bader_charge_e": -0.37, "work_function_eV": {"the_layer_alone": 5.68, "with_it": 5.69}, "wavenumbers_cm-1": "71 142 227", "to_the_nearest_spectators_Å": ["Cl1–Cl(l) 3.66", "Cl1–Cl(l) 3.88", "Cl1–Cl(l) 4.07"], "structure_Å": "Cl1 0.00 0.00 0.93; Rh(s) -0.12 0.15 -1.44; Rh(s) -1.55 -1.63 0.01; Cl(l) -0.79 3.56 1.22; Cl(l) -1.47 -3.54 1.54; Cl(l) 2.31 -3.29 1.60"}, "run_times": ["a search for a fragment's layers with the learned potential PET-MAD (90 atoms): 3,252 s on 16 vCPUs (AMD EPYC).", "anneals by molecular dynamics, and relaxations with a learned potential, and not DFT (78 atoms): 102 s on one shared H100.", "relaxations with a learned potential, and not DFT, 2 runs (78 to 79 atoms): 1 s each on one shared H100.", "rev-vdW-DF2 relaxation of a slab in our DFT code, 9 runs (78 to 79 atoms): 71 to 145 s each on 16 vCPUs (AMD EPYC, Intel Xeon).", "rev-vdW-DF2 single point on a slab in our DFT code, with a search for lower electronic states, 5 runs (78 to 79 atoms): 28 to 529 s each on 16 vCPUs (AMD EPYC, Intel Xeon).", "a search for a fragment's poses with the learned potential PET-MAD (73 atoms): 48 s on 16 vCPUs (AMD EPYC).", "a search for a fragment's poses among spectators with the learned potential PET-MAD (79 atoms): 200 s on 16 vCPUs (Intel Xeon).", "r²SCAN+rVV10 single point on a slab in our DFT code, with a search for lower electronic states, 2 runs (78 to 79 atoms): 156 to 273 s each on 16 vCPUs (AMD EPYC, Intel Xeon).", "optB88-vdW single point on a slab in our DFT code, with a search for lower electronic states, 2 runs (78 to 79 atoms): 44 to 62 s each on 16 vCPUs (AMD EPYC, Intel Xeon).", "RPBE single point on a slab in our DFT code, with a search for lower electronic states, 2 runs (78 to 79 atoms): 46 to 48 s each on 16 vCPUs (AMD EPYC).", "rev-vdW-DF2 force constants of an adsorbate by finite differences in our DFT code (79 atoms): 168 s on 16 vCPUs (AMD EPYC)."]}